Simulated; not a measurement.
{"formula": "La2NiO4", "space_group": "P4_2/ncm", "property": "infrared spectrum", "method": {"name": "PBEsol+U (U = 6.2 eV on Ni), from the harmonic vibrations at Γ and the Born charges", "program": "dft", "known_error": "In our tests of r²SCAN on 200 measured infrared and Raman lines of 41 crystals, half of the frequencies were within 1.6% and nine in ten within 7%, soft ones worst, but no intensity was compared with a measurement; none of those tests was in PBEsol+U."}, "notes": ["By symmetry, the optical modes are 5A1g + 3B1g + 5B2g + 10Eg, seen in Raman spectra alone; 7A2u + 12Eu, seen in infrared spectra alone; and 3A1u + 3A2g + 8B1u + 3B2u, seen in neither.", "The magnetic order has less symmetry than the atoms, and the modes are averaged over its domains, so any splitting that it causes is left out.", "The lines are at their harmonic, transverse frequencies. Stability away from Γ wasn't calculated. Only some are described one by one, mostly the strongest. Intensities are areas, averaged over directions and for a mole of the formula as it's written. A relative one has the largest as 100, and is null where symmetry forbids the line. Brackets give the direction of the field that is absorbed. Only the main shares of the kinetic energy are given. A line with no motion named may still stretch bonds.", "The remaining notes are on the crystal's structure and ground state.", "In our tests on oxides of divalent Mn or Ni, the gap in r²SCAN with a U was mostly too narrow, by up to 1.8 eV.", "r²SCAN+U can choose the wrong magnetic order, or give one to a crystal that really has none."], "values": {"infrared_active_lines": 19, "strongest_line_cm-1": 237, "its_intensity_km_per_mol": 1757, "total_intensity_km_per_mol": 5863, "highest_polar_longitudinal_frequency_cm-1": 663, "lines": [{"frequency_cm-1": 73, "symmetry": "Eu (⊥ c)", "relative_intensity": 0, "raman_active": false, "kinetic_energy": "La 75%"}, {"frequency_cm-1": 142, "symmetry": "Eu (⊥ c)", "relative_intensity": 17, "raman_active": false, "kinetic_energy": "Ni 68%, O 24%"}, {"frequency_cm-1": 163, "symmetry": "Eu (⊥ c)", "relative_intensity": 53, "raman_active": false, "kinetic_energy": "Ni 37%, O 35%, La 28%"}, {"frequency_cm-1": 226, "symmetry": "Eu (⊥ c)", "relative_intensity": 16, "raman_active": false, "kinetic_energy": "O 77%, Ni 22%"}, {"frequency_cm-1": 237, "symmetry": "A2u (∥ c)", "relative_intensity": 100, "raman_active": false, "kinetic_energy": "O 74%, Ni 15%"}, {"frequency_cm-1": 320, "symmetry": "Eu (⊥ c)", "relative_intensity": 40, "raman_active": false, "kinetic_energy": "O 84%, Ni 16%"}, {"frequency_cm-1": 338, "symmetry": "Eu (⊥ c)", "relative_intensity": 30, "raman_active": false, "kinetic_energy": "O 85%"}, {"frequency_cm-1": 601, "symmetry": "Eu (⊥ c)", "relative_intensity": 14, "raman_active": false, "kinetic_energy": "O 86%", "motion": "stretches Ni–O"}, {"frequency_cm-1": 638, "symmetry": "Eu (⊥ c)", "relative_intensity": 15, "raman_active": false, "kinetic_energy": "O 85%, Ni 15%", "motion": "stretches Ni–O"}, {"frequency_cm-1": 682, "symmetry": "Eg", "relative_intensity": null, "raman_active": true, "kinetic_energy": "O 100%", "motion": "stretches Ni–O"}], "all_absorbing_lines_cm-1": [73, 115, 131, 142, 158, 163, 179, 226, 237, 254, 278, 302, 320, 338, 350, 402, 492, 601, 638], "their_relative_intensities": [0, 0, 0, 17, 2, 53, 6, 16, 100, 13, 3, 4, 40, 30, 3, 5, 11, 14, 15]}, "structure": {"origin_choice": 2, "cell": {"a": 5.549, "c": 12.436}, "sites": [["La", "8i", 0.0103, 0.0103, 0.1366], ["Ni", "4c", 0, 0, 0.5], ["O", "4a", 0.75, 0.25, 0], ["O", "4e", 0.25, 0.25, 0.4802], ["O", "8i", 0.0392, 0.0392, 0.6778]], "relaxed_in": "r²SCAN+U (U = 2.4 eV on Ni)", "starting_structure": "a measured one from the Crystallography Open Database"}, "ground_state": {"method": "r²SCAN+U", "program": "dft", "energy_above_hull_meV_per_atom": 10, "magnetic_order": "antiferromagnetic"}, "notes_on_the_results": {"notes": ["Perturbation theory here doesn't take r²SCAN+U with spin, so the crystal was relaxed again in PBEsol+U, with a U of 6.2 eV on Ni. These results are for that crystal, and the structure that is given is the one from which it began. The new cell is 1.6% smaller, and its gap on the k-mesh is 2.62 eV.", "The Born charges, as means over directions and each element's atoms, are 4.22 for La, 1.82 for Ni and −2.56 for O."]}, "run_times": {"this_property": ["PBEsol+U single point (28 atoms, 24 k-points, spin-polarised): 71 s on 4 vCPUs (AMD EPYC).", "PBEsol+U single point (28 atoms, 100 k-points, spin-polarised): 24 s on 16 vCPUs (AMD EPYC).", "PBEsol+U relaxation (28 atoms, 24 k-points, spin-polarised, 7 steps): 2.0 min on 16 vCPUs (AMD EPYC).", "PBEsol+U single point with band energies, 3 runs (28 atoms, 100 k-points, spin-polarised): from 29 s (bands at 33 k-points) to 74 s (bands at 17 k-points) on 16 vCPUs (AMD EPYC), summing to 2.4 min.", "PBEsol+U DFPT Γ-point phonons, permittivity and Born charges with their ground state (28 atoms, 24 k-points, 288-point k-mesh for the field's response in a reduced basis, spin-polarised): 11 min on 32 vCPUs (AMD EPYC).", "Together these used 7.0 vCPU-hours."]}}